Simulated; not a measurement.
{"formula": "YIrZn", "space_group": "Cmcm", "property": "electric field gradients and quadrupole couplings", "method": {"name": "r²SCAN", "program": "dft", "known_error": "These runs use's own PAW data, which differ from the ground state's."}, "notes": ["The gradients are for atoms at rest. Vzz is the tensor's principal value of largest size. A coupling is the size of eQVzz/h, for the isotope's tabulated quadrupole moment Q (Stone, IAEA, INDC(NDS)-0833, 2021).", "Spin–orbit coupling is left out, which can move the gradients at and beside Ir. In our tests it moved some heavy elements' by next to nothing, and Bi's in Bi₂Se₃ by over half."], "caution": "Some of these results are doubtful; see the notes after them.", "values": {"sites": {"Y": {"Vzz_1e21_V_per_m2": 6.83, "asymmetry": 0.25}, "Ir": {"Vzz_1e21_V_per_m2": 15.5, "asymmetry": 0.85, "Vzz_axis": "along b", "isotope": "191Ir", "quadrupole_coupling_size_MHz": 307, "highest_NQR_line_MHz": 171}, "Zn": {"Vzz_1e21_V_per_m2": 9.27, "asymmetry": 0.22, "isotope": "67Zn", "quadrupole_coupling_size_MHz": 27.3, "highest_NQR_line_MHz": 8.13}}}, "structure": {"cell": {"a": 4.123, "b": 9.906, "c": 5.538}, "sites": [["Y", "4c", 0, 0.2885, 0.25], ["Ir", "4c", 0, 0.5853, 0.25], ["Zn", "4a", 0, 0, 0]], "relaxed_in": "r²SCAN", "starting_structure": "a calculated one from the Alexandria database"}, "ground_state": {"method": "r²SCAN", "program": "dft", "energy_above_hull_meV_per_atom": 16, "magnetic_order": "none"}, "notes_on_the_results": {"notes": ["By Löwdin's projections in the DFT code, Ir's d orbitals hold 8.36 electrons, and dxy + dx²−y² − (dxz + dyz)/2 − dz² is −0.05, with z along the axis of Vzz. These counts move charge from anions to cations, so they compare only between sites with like neighbours, and to about 0.03 electron. A positive imbalance makes Vzz more positive, but uneven p orbitals, which aren't counted, often outweigh it.", "The gradient at Ir is less sure than the known error says.", "At Y and Zn, a coarser mesh of k-points may change the gradient by up to a quarter, or by 0.04 × 10²¹ V/m² where it is small.", "Where the asymmetry is near 1, Vzz's sign and axis say little.", "The remaining notes are on the crystal's structure and ground state.", "The crystal lies 16 meV per atom above another structure of this formula, one built by analogy with a form of YRhZn, in space group Pnma."]}, "run_times": {"this_property": ["r²SCAN single point with electric field gradients (6 atoms, 3,600 k-points): 1.7 min on 4 vCPUs (Intel Xeon).", "r²SCAN single point with electric field gradients on a coarser k-mesh as a check (6 atoms, 1,728 k-points): 32 s on 4 vCPUs (Intel Xeon).", "r²SCAN single point (6 atoms, 750 k-points): 35 s on 4 vCPUs (Intel Xeon).", "Together these used 11 vCPU-minutes."]}}